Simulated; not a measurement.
{"formula": "SmBO3", "space_group": "P-1", "property": "point defect", "of": {"defect": "Mn on Sm's site", "site_is_one_of": [["Sm", "2i", 0.0589, 0.3455, 0.271], ["Sm", "2i", 0.4377, 0.2178, 0.8133]]}, "method": {"name": "r²SCAN supercell at one k-point, searched from several starting structures in PBEsol, corrected for its size, and set against HSE06's band edges", "program": "VASP 6.6.1, with our DFT code for the band edges and the permittivity, and pydefect 0.10.1 for the correction", "known_error": "Twenty-nine levels of Ti to Cu, nearly all in tetrahedral semiconductors, were 0.2 eV from measured ones on average, but both in gaps of over 3.5 eV were 0.8 too high; formation energies were 0.5 eV off for Schottky and Frenkel pairs, nearly all in halides, and a like calculation of neutral oxygen vacancies was 0.8 eV off."}, "notes": ["Charges from +4 to −2 were calculated, in a supercell of 100 atoms whose images lie 10.3 Å apart. There, at one mean-value k-point, away from Γ, VASP relaxed 45 defect structures with PBEsol, and then, with r²SCAN, the best at each charge that the defect held. A relaxation stops, often at its first step in the second functional, once it is predicted to gain under 4 meV more in the first or 8 meV in the second, and that gain is counted. One that runs out of steps may have up to 50 meV left. The size correction (after Kumagai and Oba) uses a static permittivity of 9.7 to 14.3 by axis.", "Only the nearest neighbours are listed, so longer bonds may be left out.", "The remaining notes are on the crystal's structure and ground state.", "A measured crystal that otherwise matches it is reported with a distortion to a lower symmetry, which the calculated one lacks.", "A real form can lie above another if it is made at high pressure or temperature. DFT can also misrank two forms, as r²SCAN puts rutile above anatase, and hcp Co above bcc.", "Sm is calculated as trivalent, with its 4f electrons held in the core, so their moment and levels are left out. Its PAW file is pslibrary's, regenerated with an added f projector that was set by agreement with VASP.", "Sm's empty 4f level may really lie below the conduction band, and narrow the gap.", "The gap in r²SCAN is usually too narrow, unless a real 4f level lies inside it."], "caution": "Some of these results are doubtful; see the notes after them.", "structure": {"cell": {"a": 6.234, "b": 6.487, "c": 6.492, "alpha": 93.09, "beta": 107.91, "gamma": 107.44}, "sites": [["Sm", "2i", 0.0589, 0.3455, 0.271], ["Sm", "2i", 0.4377, 0.2178, 0.8133], ["B", "2i", 0.0228, 0.7861, 0.2405], ["B", "2i", 0.4905, 0.2712, 0.2763], ["O", "2i", 0.0304, 0.0261, 0.7706], ["O", "2i", 0.0891, 0.3636, 0.6464], ["O", "2i", 0.1499, 0.717, 0.1281], ["O", "2i", 0.3752, 0.3845, 0.1279], ["O", "2i", 0.3781, 0.8343, 0.7971], ["O", "2i", 0.4541, 0.2661, 0.4708]], "relaxed_in": "r²SCAN", "starting_structure": "a measured one from the Crystallography Open Database"}, "values": {"stable_charges": null, "transition_levels": null, "formation_energy_with_fermi_level_at_valence_band_top_eV": null, "formation_energy_with_fermi_level_in_mid_gap_eV": null}, "ground_state": {"method": "r²SCAN", "program": "our DFT code", "energy_above_hull_meV_per_atom": 10, "magnetic_order_without_4f_moments": "none"}, "notes_on_the_results": {"notes": ["The band edges are HSE06's, by our DFT code, 7.0 eV apart. Aligned by the mean electrostatic potential, HSE06's valence-band top lies 0.81 eV below r²SCAN's, and its conduction-band bottom 0.34 eV above r²SCAN's, whose gap is 5.82 eV with the supercell's settings. The 4f electrons of Sm are held in the core, so any band edge, level or trapping that they would bring is left out. Unless it is said below, a deep level stays put while those edges move, so its depth changes by that edge's shift.", "The defect's levels aren't settled, since at a charge of +4, +3 and +2 a run didn't finish or didn't settle.", "The study goes on without counting those runs of the defect, so none of the numbers below is settled. That leaves no calculated state at a charge of +4 and +3, though one there may be stable. It may lie far lower, so any formation energy below may be far too high, and any charge beyond those that were calculated is a guess. As the Fermi level rises through the gap, the defect's charge goes from +2 to +1, then 0, then −1, then −2. (+2/+1) lies 0.62 eV above the valence-band top and 6.34 eV below the conduction-band bottom. (+1/0) lies 1.32 eV above the valence-band top and 5.64 eV below the conduction-band bottom. (0/−1) lies 2.46 eV above the valence-band top and 4.51 eV below the conduction-band bottom. (−1/−2) lies 6.82 eV above the valence-band top and 0.15 eV below the conduction-band bottom.", "At a charge of +2, with two unpaired electrons and 72% of the atoms' spin on one Mn, it has 6 O at 1.90 to 1.99 Å, where Sm had 8 O at 2.29 to 2.62 Å (of which 2 O are now 3.29 to 3.45 Å away), and lies 0.5 Å off the site, and one O atom has moved 0.9 Å towards the defect's site. At a charge of +1, with three unpaired electrons and 93% of the atoms' spin on one Mn, it has 6 O at 1.91 to 2.03 Å, where Sm had 8 O at 2.29 to 2.62 Å (of which 2 O are now 3.28 to 3.45 Å away), and lies 0.4 Å off the site, and 3 O atoms have moved 0.6 to 0.8 Å off their sites. At a charge of 0, with four unpaired electrons and 95% of the atoms' spin on one Mn, it has 5 O at 1.94 to 2.19 Å, where Sm had 8 O at 2.29 to 2.62 Å (of which 3 O are now 2.74 to 3.39 Å away), and lies 0.5 Å off the site. At a charge of −1, with five unpaired electrons and 97% of the atoms' spin on one Mn, it has 6 O at 2.10 to 2.42 Å, where Sm had 8 O at 2.29 to 2.62 Å (of which 2 O are now 2.97 to 3.28 Å away), and lies 0.3 Å off the site. At a charge of −2, with four unpaired electrons and 93% of the atoms' spin on one Mn, it has 4 O at 2.20 to 2.25 Å, where Sm had 8 O at 2.29 to 2.62 Å (of which 4 O are now 2.74 to 3.68 Å away), and lies 0.7 Å off the site.", "Formation energy, not settled: 0.46 eV with the Fermi level in mid-gap (−0.46 eV at the valence-band top and −3.17 eV at the conduction-band bottom), under the conditions of growth that favour the defect most, with chemical potentials, counted from the elements at 0 K, of −1.73 eV for Mn and −6.49 eV for Sm, in equilibrium with solid Mn₃O₄, solid SmB₃O₆ from the Materials Project and solid SmMn₂O₅ from the Materials Project. Where the energy is below zero, the defect would form until it had moved the Fermi level.", "At a charge of 0 the defect can capture an electron from the conduction-band bottom, which frees 4.51 eV. Its luminescence isn't settled, since its levels aren't, so these numbers are only for information. The atoms then move, by 4.2 amu^½ Å in mass-weighted distance, and give 1.70 eV to phonons, so the emission peaks at 2.80 eV. Of that relaxation, 0.38 eV is the correction for the cell's size, mostly for the ions' polarisation beyond it. The motion and its forces are only those within the cell. By the forces that set off that motion, the phonons' mean energy is 75 meV, and so the Huang–Rhys factor is 23. That makes the band 0.84 eV wide at half its height in the cold, and 0.89 eV at 300 K. The two states' parabolas cross 1.2 eV up, which is the classical barrier to capture without light. Any error in HSE06's gap passes into these energies.", "At a charge of +4, +3, +2, 0 and −1 at least one starting structure didn't settle, or rearranged the whole cell, and is left out. It didn't settle on every site, so a lower one may have been missed. Where Mn has a partly filled d or f shell, its levels are less sure, since r²SCAN misplaces such a shell. The spin isn't settled, since with four unpaired electrons the charge of +2 lies only about 0.06 eV higher than with two. That near the conduction-band bottom, and at so high a charge, (−1/−2) may not lie in the gap at all, given the error of the correction for the cell's size.", "The remaining notes are on the crystal's structure and ground state.", "The crystal's relaxation began in space group P1 with 20 atoms in the primitive cell, and ended within 0.03 Å of the higher symmetry of space group P-1.", "The crystal lies 10 meV per atom above another structure of this formula, one built by analogy with a form of GdBO₃, in space group C2/c."]}, "run_times": {"this_property": ["Our DFT code, r²SCAN single point (20 atoms, 48 k-points): 20 s on 4 vCPUs (Intel Xeon).", "Our DFT code, HSE06 single point with band energies (20 atoms, 3×3×3 k-mesh, bands at 4 k-points): 2.5 min on 16 vCPUs (Intel Xeon).", "Our DFT code, r²SCAN single point with band energies (20 atoms, 100 k-points, bands at 4 k-points): 6 s on 16 vCPUs (AMD EPYC).", "Our DFT code, r²SCAN DFPT Γ-point phonons, permittivity and Born charges with their ground state (20 atoms, 48 k-points): 15 min on 16 vCPUs (AMD EPYC).", "pydefect, finite-size charge corrections, 37 runs: 2 to 4 s each on 4 vCPUs, summing to 91 s.", "Its runs, timed or not, include those on the perfect crystal, and any on an element, but not those behind its hull of competing phases."]}}